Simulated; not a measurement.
{"formula": "Ta2Nb2In", "space_group": "C2/m", "property": "orbital make-up of the electronic states", "method": {"name": "r²SCAN, with Löwdin's projections of the states", "program": "our DFT code", "known_error": "In our tests on 61 crystals, our DFT code and VASP agreed within 0.05 eV on a centre and 1 point on a share nine times in ten, but another choice of orbitals often changes a share by 10 to 60% of itself, and typically moves a centre by 0.1 eV, or by 0.3 for an early metal's d and 0.7 for a metal's p."}, "notes": ["Our DFT code projects the states on free atoms' orbitals, made orthogonal by Löwdin's method, and our own script averages over energy, so counts and shares are approximate.", "A shell's centre is the mean energy of the middle 80% of its filled states, over all its element's atoms, and its marks are the means around their 10% and 90% points. Its count includes its share of the bonds, so a formally empty shell has one too.", "Energies are from the Fermi level, and states are counted down to −17 eV. A shell may have gaps between its marks, so its centre is a mean and needn't be a level. Weight in a distant band can pull a mark far out, and the centre too.", "Densities of states are of both spins, and are converged to about 5%, except beside narrow peaks and in dips. Those at the Fermi level are averaged over about 0.1 eV, so beside a steep edge they take in its tail.", "The rest of the states lies in shells that aren't named, such as most elements' outer s, or in no orbital, as between the atoms. Most metals' empty p shells aren't projected on, so their neighbours' counts and shares take in part of that weight.", "These states are calculated without spin–orbit coupling, which would split In 5p and Ta 5d."], "structure": {"cell": {"a": 13.751, "b": 4.732, "c": 2.894, "beta": 95.12}, "sites": [["Ta", "4i", 0.2088, 0, 0.7981], ["Nb", "4i", 0.396, 0, 0.5674], ["In", "2a", 0, 0, 0]], "relaxed_in": "r²SCAN", "starting_structure": "a calculated one from the Alexandria database"}, "values": {"filled_shells": {"Ta 5d": {"electrons_per_atom": 3.9, "centre_eV": -1.96, "lower_mark_eV": -3.8, "upper_mark_eV": -0.5}, "Nb 4d": {"electrons_per_atom": 4.3, "centre_eV": -1.77, "lower_mark_eV": -4.0, "upper_mark_eV": -0.4}, "In 5s": {"electrons_per_atom": 1.0, "centre_eV": -6.52, "lower_mark_eV": -8.4, "upper_mark_eV": -2.5}, "In 5p": {"electrons_per_atom": 2.3, "centre_eV": -3.03, "lower_mark_eV": -6.3, "upper_mark_eV": -0.8}}, "states_at_the_fermi_level_per_eV_per_atom": 0.89, "mean_states_per_eV_per_atom_in_ranges_from_the_fermi_level": {"−1.5 to 0 eV": 1.1, "−0.3 to 0 eV": 0.85, "0 to 0.3 eV": 0.85, "0 to 1.5 eV": 0.62}, "shares_at_the_fermi_level_percent": {"Nb 4d": 47, "Ta 5d": 38, "In 5p": 6, "In 5s": 1, "the rest": 9}, "states_at_the_fermi_level_per_eV_per_atom_of_its_element": {"Ta 5d": 0.83, "Nb 4d": 1.04, "In 5s": 0.038, "In 5p": 0.27}}, "ground_state": {"method": "r²SCAN", "program": "our DFT code", "energy_above_hull_meV_per_atom": 48, "magnetic_order": "none"}, "notes_on_the_results": {"notes": ["Within 1.5 eV of the Fermi level the density of states, per eV and atom and averaged over about 0.1 eV, is highest (1.47) at −1.45 eV. It stays above half of that from −2.58 to +0.28 eV, which reaches beyond those 1.5 eV. Within 1.5 eV of the Fermi level it is lowest (0.46) at +0.85 eV."]}, "run_times": {"this_property": ["Our DFT code, r²SCAN single point with density of states (5 atoms, 768 k-points, 5,175-point k-mesh for the density of states): 30 s on 16 vCPUs (AMD EPYC)."]}}